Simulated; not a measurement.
{"property": "migration barrier of a dopant or an impurity", "host": "TaN", "host_structure": "WC-type", "guest": "Ti", "defect": "Ti on a site of Ta, paired with a vacancy of Ta", "definition": "The highest point of the lowest path that was found on which the guest can travel without end in at least one direction, counted from the defect's lowest form (a form is a relaxed local minimum). As for diffusion in equilibrium, the path needn't pass through that form, though a guest that starts there has to get out of it first. Only paths on which the vacancy stays within 4.2 Å of the guest's site count, so the path has any way that the vacancy needs round the guest as well as their exchange. At most one host atom may be on a site of another element, and it has to stay near the guest. It leaves out the energy to form the vacancy.", "method": "Plane-wave PAW DFT in our DFT code, on the host's r²SCAN lattice, with the supercell fixed and all atoms free. Forms were relaxed from many starts and joined by climbing-image elastic bands, in r²SCAN at 420 eV, in 96 sites with 2×2×2 k-points. In all it took 11 relaxations and 19 bands in r²SCAN. r²SCAN's barrier is from single points on the deciding structures, at 520 eV with 5×5×4 k-points. It has no spin polarisation. There is no zero-point, thermal, spin–orbit or added dispersion term.", "known_errors": "r²SCAN missed 10 measured activation energies of solutes in Cu and Al by 0.23 eV on average (at worst 0.56 too low). No other host was checked. The search can miss a lower form or path. A second one, with other random starts and twice the effort, moved 3 of 97 barriers by over 0.1 eV. VASP, on the same structures, came within 0.02 eV of 18 r²SCAN barriers of closed-shell defects in hosts with a gap, on average, and 0.11 at worst.", "migration_barrier_eV": {"r2SCAN": 3.67}, "r2SCAN_barrier_is_for_travel": "within the (0 0 1) plane", "highest_hop_in_which_the_guest_moves": {"top_over_the_lowest_form_eV": {"r2SCAN": 2.81}, "top_over_its_own_lower_end_in_r2SCAN_as_relaxed_eV": 2.78}, "directions": {"about": "These are r²SCAN's as relaxed, and those by extent count from form A. Directions and planes are in the conventional cell, and stand for their equivalents, which together may span more dimensions than one path does. All but the lowest had a lighter search, and so are upper bounds.", "r2SCAN_barriers_by_extent_of_travel_eV": {"within the (0 0 1) plane": 3.61, "in all three dimensions": 4.22}}, "path": {"about": "Structures and energies here are r²SCAN's as relaxed, before the final single points, and energies count from form A. A letter stands for all of a form's copies by symmetry, and a hop may be taken either way. Up to five of the lowest forms are listed, with those on the path. Other atoms than those named may lie well off their sites.", "forms": {"A": {"r2SCAN_energy_eV": 0.0, "is": "Ti on a site of Ta, with a site of Ta empty 2.9 Å from its own. Nearest to the guest are 6 N at 2.19 to 2.25 Å."}, "B": {"r2SCAN_energy_eV": 0.28, "is": "Ti on a site of Ta, with a site of Ta empty 4.1 Å from its own. Nearest to the guest are 6 N at 2.15 to 2.24 Å."}, "C": {"r2SCAN_energy_eV": 0.53, "is": "Ti on a site of Ta, with a site of Ta empty 2.9 Å from its own. Nearest to the guest are 6 N at 2.19 to 2.35 Å."}}, "hops": [{"hop": 1, "between": ["A", "A"], "largest_moves": "Ta by 2.8 Å", "r2SCAN_energies_along_it_eV": [0.0, 1.05, 3.0, 3.61, 3.21, 2.14, 0.73, 0.0], "is_the_highest": true}, {"hop": 2, "between": ["A", "A"], "largest_moves": "Ta by 2.9 Å", "r2SCAN_energies_along_it_eV": [0.0, 1.22, 3.08, 3.4, 3.22, 2.33, 0.83, 0.0]}, {"hop": 3, "between": ["A", "A"], "largest_moves": "Ti by 2.9 Å", "r2SCAN_energies_along_it_eV": [0.0, 0.84, 2.28, 2.77, 2.44, 1.63, 0.59, -0.01]}], "a_sequence_of_hops_that_repeats": [1, 2, 3], "at_the_highest_saddle": "Nearest to the guest are 6 N at 2.20 to 2.22 Å."}, "r2SCAN_as_relaxed_by_sites_in_the_supercell_eV": {"96": 3.61}, "structures": {"about": "The cells are the host's r²SCAN ones. The atoms are those within 4.5 Å of the guest, in Å from it, as r²SCAN relaxed them. The saddle needn't lie beside the lowest form.", "space_group": "P-6m2 (187)", "conventional_cell_ang": [[2.936, 0.0, 0.0], [-1.468, 2.543, 0.0], [0.0, 0.0, 2.885]], "supercell_ang": [[0.0, -10.171, 0.0], [-8.808, 5.085, 0.0], [0.0, 0.0, -11.538]], "lowest_form": ["Ti 0.00 0.00 0.00", "N 1.37 -0.85 1.47", "N 1.37 -0.85 -1.47", "N -1.48 -0.80 -1.44", "N -1.48 -0.80 1.44", "N 0.03 1.74 1.42", "N 0.03 1.74 -1.42", "Ta 1.44 -2.41 0.00", "Ta 0.00 0.04 -2.86", "Ta 0.00 0.04 2.86", "Ta -1.48 -2.49 0.00", "Ta -2.93 0.05 0.00", "Ta -1.44 2.58 0.00", "Ta 1.50 2.60 0.00", "N 0.00 -3.34 -1.43", "N 0.00 -3.34 1.43", "N -2.93 1.74 1.43", "N -2.93 1.74 -1.43", "N 2.93 1.86 -1.47", "N 2.93 1.86 1.47", "Ta 2.93 0.05 2.74", "Ta 2.93 0.05 -2.74", "Ta 1.46 -2.48 -2.88", "Ta 1.46 -2.48 2.88", "Ta -1.48 -2.49 -2.88", "Ta -1.48 -2.49 2.88", "Ta -2.93 0.05 -2.88", "Ta -2.93 0.05 2.88", "Ta -1.45 2.59 -2.88", "Ta -1.45 2.59 2.88", "Ta 1.48 2.60 2.88", "Ta 1.48 2.60 -2.88"], "highest_saddle": ["Ti 0.00 0.00 0.00", "N 1.38 -0.79 -1.53", "N 1.38 -0.79 1.53", "N -1.46 -0.87 -1.43", "N -1.46 -0.87 1.43", "N 0.03 1.70 -1.43", "N 0.03 1.70 1.43", "Ta 2.45 -1.42 0.00", "Ta 0.00 0.01 -2.88", "Ta 0.00 0.01 2.88", "Ta -2.88 -0.05 0.00", "Ta -1.40 2.53 0.00", "Ta -1.46 -2.57 0.00", "Ta 1.50 2.56 0.00", "N -2.86 1.65 -1.47", "N -2.86 1.65 1.47", "N -0.09 -3.43 -1.49", "N -0.09 -3.43 1.49", "N 2.93 1.80 -1.49", "N 2.93 1.80 1.49", "Ta 2.93 0.02 -2.81", "Ta 2.93 0.02 2.81", "Ta 1.44 -2.54 -2.81", "Ta 1.44 -2.54 2.81", "Ta -2.93 -0.01 -2.89", "Ta -2.93 -0.01 2.89", "Ta -1.45 2.54 2.89", "Ta -1.45 2.54 -2.89", "Ta -1.48 -2.56 -2.88", "Ta -1.48 -2.56 2.88", "Ta 1.47 2.57 -2.88", "Ta 1.47 2.57 2.88"]}, "warnings_in_any_run_including_those_set_aside": {"cutoff_below_recommended": "The cutoff of 420 eV is below the recommended 500 eV.", "neb_end_point": "The last end point has a residual force of 0.11 eV/Å, so the barrier from this end point is underestimated.", "neb_electronic_states": "The barrier may be based on energies from two different electronic states."}, "run_times": ["a stretch of the search, which is many r²SCAN relaxations and elastic bands, in our DFT code, 2 runs (95 atoms): 576 to 5,620 s each on 16 vCPUs (AMD EPYC).", "r²SCAN single point, at the higher cutoff and on the finer mesh, in our DFT code, 5 runs (95 atoms): 305 to 401 s each on 16 vCPUs (AMD EPYC)."]}